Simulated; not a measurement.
{"formula": "Li7NbO6", "space_group": "R3", "property": "point defect", "of": {"defect": "interstitial Li"}, "method": {"name": "DD-RSH-CAM supercell at one k-point, with the atoms held where r²SCAN left them after a search in PBEsol, and corrected for its size", "program": "VASP 6.6.1, with our DFT code for the band gap and the permittivities, and pydefect 0.10.1 for the correction"}, "notes": ["Charges from +1 to −1 were calculated, in a supercell of 84 atoms whose images lie 9.7 Å apart. There, at one mean-value k-point, away from Γ, VASP relaxed six defect structures with PBEsol, and then, with r²SCAN, the best at each charge that the defect held. A relaxation stops, often at its first step in the second functional, once it is predicted to gain under 4 meV more in the first or 8 meV in the second, and that gain is counted. One that runs out of steps may have up to 50 meV left. The size correction (after Kumagai and Oba) uses a static permittivity of 12.5 to 15.8 by axis.", "VASP then ran DD-RSH-CAM on three of the defect's structures and on the perfect cell, with the atoms held. Those are the states that were stable in r²SCAN or might become so, and the hybrid hasn't tested any other charge. The valence-band top is the perfect cell's highest level, moved by r²SCAN's step from its k-point to the true top, and the gap of 7.3 eV is DD-RSH-CAM's by our DFT code. DD-RSH-CAM's share of exact exchange falls from 100% at short range to 30% at long range, which is the inverse of the crystal's electronic permittivity, and is half way between at 0.4 Å. Where a band edge is made of d levels whose shell isn't full, DD-RSH-CAM's gap can be far too wide: by 1 to 3 eV in the monoxides from MnO to NiO (Liu et al., 2020, J. Phys.: Condens. Matter 32, 015502). In our tests it is 0.7 eV too wide in TiO₂, whose shell is empty, and in LiCoO₂, whose cobalt has no moment, it is 6.5 eV where HSE06 gives 4.2.", "Only its likeliest places were calculated, so a lower one may have been missed. Only the nearest neighbours are listed, so longer bonds may be left out.", "The remaining notes are on the crystal's structure and ground state.", "In a wide-gap oxide of Ti, V, Nb, Ta, Mo or W, the gap in r²SCAN is typically 0 to 15% below the measured edge of absorption, by our tests."], "caution": "Some of these results are doubtful; see the notes after them.", "structure": {"cell": {"a": 5.516, "c": 14.576}, "sites": [["Li", "3a", 0, 0, 0], ["Li", "9b", 0.0065, 0.3886, 0.4619], ["Li", "9b", 0.0151, 0.7278, 0.5645], ["Nb", "3a", 0, 0, 0.3477], ["O", "9b", 0.0486, 0.6771, 0.095], ["O", "9b", 0.0549, 0.3531, 0.932]], "relaxed_in": "r²SCAN", "starting_structure": "a calculated one from the Materials Project"}, "values": {"host_band_gap_eV": 7.27, "stable_charges": [1, 0], "further_charges_may_be_stable": true, "transition_levels": [{"charges": "+1/0", "above_valence_band_eV": 5.4, "below_conduction_band_eV": 1.87}]}, "ground_state": {"method": "r²SCAN", "program": "our DFT code", "energy_above_hull_meV_per_atom": 39, "magnetic_order": "none"}, "notes_on_the_results": {"notes": ["The perfect crystal gains by a distortion that a defect or a carrier set off in another calculation, so it is probably unstable at 0 K, and these numbers are for the undistorted form.", "As the Fermi level rises through the gap, the defect's charge goes from +1 to 0. (+1/0) lies 5.40 eV above the valence-band top and 1.87 eV below the conduction-band bottom. No negative state was found to be stable in the gap (but no starting structure put a second electron into the first one's distortion).", "Counting from the valence-band top, the study from r²SCAN's energies, in HSE06's gap of 5.4 eV, has (+1/0) at 4.03 eV. That puts (+1/0) 1.33 eV below HSE06's conduction-band bottom. That study's energy at a charge of 0 isn't plain r²SCAN's, whose self-interaction tends to spread a carrier. The trapped electron's energy is taken from its orbital, as calculated in the same structure without that carrier.", "At a charge of +1, it has 6 O at 2.11 to 2.40 Å and 6 Li at 2.43 to 2.55 Å. At a charge of 0, with one unpaired electron and 89% of the atoms' spin on one Nb, it has 5 O at 2.02 to 2.40 Å and 2 Li at 2.35 to 2.44 Å.", "With self-interaction taken out, the study in r²SCAN traps an electron 1.33 eV from the conduction-band bottom, at a charge of 0. Methods can differ by half an eV or more on such a carrier, even on one structure."], "on_the_method": {"known_error": "This sort of defect wasn't checked systematically, but donors' levels deeper than 0.1 eV were 0.4 eV from measured ones on average, and anion vacancies' 0.2 eV."}}, "run_times": {"this_property": ["Our DFT code, r²SCAN DFPT permittivity and Born charges with their ground state (14 atoms, 4×4×4 k-mesh, further k-points of its own for the field's response): 9 s on 16 vCPUs (AMD EPYC).", "Our DFT code, RPA@r²SCAN dielectric matrix at one q-point with its ground state (14 atoms, 4 k-points, 1,149 empty bands, 150 eV screening cutoff): 10 s on 16 vCPUs (AMD EPYC).", "Our DFT code, DD-RSH-CAM single point (14 atoms, 50 k-points): 24 s on 16 vCPUs (AMD EPYC).", "Our DFT code, DD-RSH-CAM's screened stand-in single point with band energies (14 atoms, 50 k-points, bands at 4 k-points): 39 s on 16 vCPUs (AMD EPYC).", "Our DFT code, r²SCAN single point (14 atoms, 4×4×4 k-mesh): 5 s on 4 vCPUs (Intel Xeon Platinum 8124M).", "Our DFT code, HSE06 single point with band energies (14 atoms, 50 k-points, bands at 4 k-points): 50 s on 16 vCPUs (Intel Xeon).", "Our DFT code, r²SCAN single point with band energies (14 atoms, 196 k-points, bands at 4 k-points): 6 s on 4 vCPUs (AMD EPYC 9R45).", "Our DFT code, r²SCAN DFPT Γ-point phonons, permittivity and Born charges with their ground state (14 atoms, 4×4×4 k-mesh, further k-points of its own for the field's response): 20 s on 16 vCPUs (AMD EPYC).", "pydefect, finite-size charge corrections, 11 runs: 2 to 3 s each on 4 vCPUs, summing to 23 s.", "Its runs, timed or not, include those on the perfect crystal, and the semilocal search for the defect's structures."]}}